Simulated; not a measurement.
{"material": "amorphous Ge₃₆Se₃₂Te₃₂", "nominal_atomic_percent": {"Ge": 36.0, "Se": 32.0, "Te": 32.0}, "how_its_cells_were_made": "A learned potential (a NEP) cooled 6 melts of about 100 atoms (starting temperature 1200 K) at 0.7 K/ps, under 0.3 GPa, and another, PET-MAD, annealed them. VASP, in r²SCAN+rVV10 without spin, then relaxed each glass's atoms and volume at 0 K. The melts were cooled under a load, which was chosen to bring six trial glasses near their measured densities. So fast a quench leaves more disorder than a real glass has, and the composition may really crystallise or unmix.", "cell": "Number 6 of 6. One cell's values scatter about the glass's.", "atoms_in_the_cell": {"Ge": 36, "Se": 32, "Te": 32}, "structure": {"method": "A learned potential's quench, last relaxed in r²SCAN+rVV10 by our DFT code.", "cubic_cell_side_angstrom": 14.579, "positions_angstrom": {"Ge": [[11.62, 7.47, 9.04], [3.19, 14.08, 6.19], [14.2, 11.34, 2.75], [6.73, 8.53, 3.62], [4.31, 11.33, 4.91], [7.59, 4.16, 11.45], [14.22, 6.7, 12.48], [11.04, 4.27, 11.17], [11.18, 12.19, 0.39], [0.33, 7.69, 1.41], [3.32, 9.17, 9.86], [8.95, 11.13, 3.52], [8.67, 2.74, 3.34], [5.33, 10.42, 13.27], [12.79, 0.29, 2.15], [14.35, 14.48, 5.06], [13.24, 10.37, 12.97], [10.35, 13.69, 8.97], [5.28, 2.38, 2.36], [2.66, 0.59, 12.8], [6.21, 7.97, 10.88], [8.2, 1.3, 9.98], [9.0, 12.0, 12.07], [5.19, 3.07, 13.6], [11.42, 10.41, 9.84], [0.15, 3.09, 12.63], [12.25, 3.19, 4.53], [11.21, 3.94, 1.19], [5.78, 1.86, 5.72], [6.02, 0.17, 1.21], [8.88, 8.3, 6.88], [2.44, 6.27, 7.04], [3.96, 9.21, 1.87], [5.0, 12.29, 9.81], [10.22, 7.41, 3.62], [5.44, 5.09, 7.64]], "Se": [[8.0, 6.85, 5.03], [3.9, 2.32, 11.73], [0.94, 1.55, 14.19], [10.04, 1.88, 1.58], [1.35, 1.02, 6.44], [11.89, 12.41, 2.71], [2.97, 9.58, 4.0], [6.98, 1.61, 14.03], [13.27, 3.89, 2.49], [12.78, 9.35, 8.19], [8.81, 0.3, 7.69], [3.97, 13.52, 3.99], [14.52, 8.88, 11.62], [12.72, 11.89, 11.18], [10.43, 8.5, 10.83], [10.53, 6.4, 7.31], [3.98, 2.59, 4.39], [3.94, 7.45, 11.39], [13.11, 6.78, 14.55], [3.73, 3.44, 0.85], [11.32, 9.9, 14.26], [9.58, 11.47, 8.8], [9.46, 5.63, 12.21], [8.78, 8.96, 2.17], [0.59, 14.36, 2.87], [6.05, 5.2, 13.06], [12.11, 0.85, 4.94], [4.94, 0.48, 7.46], [7.05, 3.47, 6.95], [10.04, 3.97, 4.88], [9.91, 14.33, 11.26], [6.94, 4.15, 2.63]], "Te": [[8.77, 12.93, 0.1], [1.72, 5.2, 12.66], [7.58, 0.57, 4.28], [13.19, 5.6, 10.21], [10.51, 9.95, 5.36], [1.99, 9.25, 0.02], [2.02, 6.15, 2.75], [12.93, 13.95, 8.41], [12.12, 2.98, 13.3], [10.34, 2.79, 9.21], [4.72, 6.8, 5.82], [4.34, 6.65, 1.36], [0.21, 2.16, 10.22], [13.21, 8.78, 3.08], [5.75, 9.72, 8.91], [12.92, 13.86, 13.97], [0.1, 6.24, 5.72], [13.6, 3.89, 6.65], [5.8, 10.94, 1.36], [2.84, 11.66, 7.05], [0.31, 11.79, 14.52], [6.37, 12.71, 12.12], [13.43, 12.32, 6.23], [1.43, 8.31, 8.31], [6.85, 10.72, 5.42], [3.66, 13.65, 0.01], [1.32, 14.18, 10.73], [9.78, 6.03, 1.17], [3.14, 4.22, 8.5], [2.82, 11.36, 11.21], [7.46, 8.7, 13.0], [7.28, 6.05, 9.37]]}}, "density": {"method": "The volume that VASP's r²SCAN+rVV10 gave after the learned potential's quench.", "known_error": "It was about 4% under the measured density in 32 chalcogenide glasses and films.", "g_per_cm3": 4.94}, "thermal_conductivity": {"method": "Calculated by the harmonic theory of Allen and Feldman, in r²SCAN+rVV10 without spin, by our plane-wave PAW DFT code. That relaxed the cell's atoms again at its volume, to 0.003 eV/Å, and found its force constants by perturbation theory, at 300 eV and Γ. They were interpolated to 4×4×4 wavevectors, with the long-ranged forces of the Born charges. A mode's diffusivity sums its couplings to the others by the heat flux, and we gave that sum's delta function a Gaussian's standard deviation of 0.35 meV, which is four spacings of the lower half of the modes. The modes have Bose–Einstein statistics, and the structure is frozen at every temperature. Anharmonicity, the long free paths of sound waves, any electrons' heat and a film's interfaces are left out.", "known_error": "It usually reads low, and it failed its check on changes. For about 35 chalcogenide glasses and films at room temperature, it gave a median of about 0.75 of the measured value, and 0.6 to 1.15 for eight in ten. Most bulk selenides read about 0.7, as did Ge₂Sb₂Te₅, the best-measured film, while one laboratory's films and two Te-rich glasses mostly read high. It followed the changes among bulk Ge–Ga–Se glasses, but among like tellurides it did worse than assuming none. Other temperatures are unchecked, and many such glasses soften or crystallise below 600 K.", "at_300_k_w_per_m_k": 0.139, "along_x_y_and_z_at_300_k_w_per_m_k": [0.15, 0.143, 0.123], "by_temperature_w_per_m_k": {"100 K": 0.128, "150 K": 0.134, "200 K": 0.137, "250 K": 0.138, "300 K": 0.139, "400 K": 0.14, "500 K": 0.14, "600 K": 0.14}}, "dielectric_response": {"method": "Perturbation theory in r²SCAN+rVV10 by our DFT code, on one shifted k-point, with the ions' part from the harmonic modes at Γ. One soft mode can dominate that part in a cell.", "known_error": "These weren't checked against measurements, and defect levels in a quenched cell's gap can inflate them. In 99 chalcogenide cells the electronic constant was a median 6% above that of a method in VASP, and the static one 9%. In this cell, the program warned that the k-points may be too few for this response.", "electronic_dielectric_constant": 11.7, "static_dielectric_constant": 18.1, "mean_born_charges_e": {"Ge": 2.32, "Se": -1.65, "Te": -0.96}}, "run_times": ["r²SCAN+rVV10 relaxation, perturbation theory with a field and Allen–Feldman sums in our DFT code (100 atoms): 1,218 s on 16 vCPUs (AMD EPYC)."]}